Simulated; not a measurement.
{"formula": "MgMn2WO6", "space_group": "P2_1/c", "property": "magnetic ground state among collinear orders", "method": {"name": "r²SCAN+U (U = 1.7 eV on Mn and 3 eV on W)", "program": "dft", "known_error": "On oxides and halides with a U in our tests, it told rightly whether a magnet has a net moment or is an antiferromagnet in 158 of 184, missed measured ordered moments by 0.3 μB on average, and gave an order to 10 of 11 that really have none. Its competing phases and elements may have used any of our builds. Put on one zero, their energies agreed within 0.13 meV per atom in nine of ten, but about one magnetic run in fifty ended in another state."}, "notes": ["The moments are spins alone, and a site's is that within a sphere whose radius is about 0.4 of its atom's shortest bond.", "The values with spin–orbit coupling rest on a further run, with no atom moved and the spins started along c. All the others leave it out.", "In our tests on oxides of divalent Mn or Ni, the gap in r²SCAN with a U was mostly too narrow, by up to 1.8 eV.", "With spin–orbit coupling a gap in r²SCAN+U is usually too narrow, so it needn't be nearer the real one than the gap without."], "caution": "Some of these results are doubtful; see the notes after them.", "values": {"magnetic_order": "antiferromagnetic", "kind_of_order_is_decided_in_this_method": true, "net_moment_μB_per_formula_unit": 0.0, "site_moments_μB": {"Mn": [4.19, -4.19]}, "with_spin_orbit": {"sizes_of_spin_moments_μB": {"Mn": 4.19}}, "without_it_on_the_same_k_points": {"sizes_of_spin_moments_μB": {"Mn": 4.19}}, "list_of_orders": [{"order": "the ground state's order (spins opposed in all of the Mn–Mn pairs at 3.68 Å, none at 3.81 Å, all at 3.83 Å and all of the bridged Mn–Mn pairs at 5.10 Å)", "energy_meV_per_magnetic_atom": -16.1}, {"order": "spins opposed in none of the Mn–Mn pairs at 3.68 Å, none at 3.81 Å, all at 3.83 Å and none of the bridged Mn–Mn pairs at 5.10 Å", "energy_meV_per_magnetic_atom": -14.4}, {"order": "spins opposed in half of the Mn–Mn pairs at 3.68 Å, all at 3.81 Å, half at 3.83 Å and half of the bridged Mn–Mn pairs at 5.10 Å", "energy_meV_per_magnetic_atom": -13.9}, {"order": "parallel spins", "energy_meV_per_magnetic_atom": 0}]}, "structure": {"cell": {"a": 5.212, "b": 5.395, "c": 9.237, "beta": 124.37}, "sites": [["Mg", "2a", 0, 0, 0], ["Mn", "4e", 0.2578, 0.0499, 0.7472], ["W", "2d", 0.5, 0, 0.5], ["O", "4e", 0.1433, 0.0559, 0.2618], ["O", "4e", 0.2521, 0.6816, 0.0563], ["O", "4e", 0.3963, 0.2011, 0.0692]], "relaxed_in": "r²SCAN+U (U = 1.7 eV on Mn and 3 eV on W)", "starting_structure": "a calculated one from the Open Quantum Materials Database"}, "ground_state": {"method": "r²SCAN+U", "program": "dft", "energy_above_hull_meV_per_atom": 22}, "notes_on_the_results": {"notes": ["By their coarse meshes of k-points, the list's energies can be several meV off.", "Spins are opposed in all of the Mn–Mn pairs at 3.68 Å and in none at 3.81 Å. The spins form alternating (010) layers, 2.7 Å apart. The pairs that O bridges at over 140° are Mn–O–Mn at 5.10 Å (154°), all opposed.", "This is the lowest state found from 13 collinear starts. The list's distances and energies, per Mn, are from rougher runs with fewer k-points, on the structure relaxed from parallel spins. With the full k-points, and relaxed only where that promised a gain, this state lies 16.1 meV per Mn below parallel spins. Relaxing this order promised next to no gain, so its structure is the one to which the parallel start relaxed. The list leaves out further states, from −12.5 up."]}}